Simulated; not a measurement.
{"material": "amorphous As₃₀Ge₃₀Te₂₈Se₁₂", "family": "selector and phase-change alloys", "design": {"base": "Ge", "second": "Se", "second_percent": 12, "third": "As", "third_percent": 30, "fourth": "Te", "fourth_percent": 28}, "nominal_atomic_percent": {"As": 30.0, "Ge": 30.0, "Se": 12.0, "Te": 28.0}, "method": "One cell of this glass, which learned potentials quenched from the melt and DFT then relaxed. One cell's values scatter about the glass's. The melts were cooled under a load, which was chosen to bring six trial glasses near their measured densities. So fast a quench leaves more disorder than a real glass has, and the composition may really crystallise or unmix. VASP then calculated the cells in r²SCAN+rVV10 at one k-point, without spin. A cell counts as relaxed if no force is over 0.15 eV/Å. A learned potential proposes how the ions follow a strain or a field, and directions in which it slides are pinned. That can leave one cell's modulus a fifth too high. The moduli are Voigt's averages, an upper bound. Neighbours are counted within 0.4 Å of the sum of their covalent radii but not across four-membered rings, and their means are over the atoms. The mean bond length averages each kind of bond's median. The formation energy is from the elements' crystals and molecules, whose runs had their own cutoff and k-meshes, with no correction. The electrons' responses are plain r²SCAN's. The spectrum is of independent electrons on a finer mesh, with the empty bands raised by HSE06's shift. Tauc's line is fitted where α is 100,000 to 400,000 per cm. The index is at 1550 nm, from that spectrum alone. The index leaves out the defects' absorption, below the Tauc gap or under 0.25 eV in r²SCAN. A nearly gapless cell's index can be a fifth from the others'.", "check_against_measurements": {"summary": "Against measurements on chalcogenide films and glasses, this method's mean error, and its root-mean-square error in a change, were: density 3% low and 4% (32 cases, and 1 with no value); Young's modulus 14% low and 20% (32 cases); index 7% high and 11% (18 cases); dielectric constant κ 4% high and 24% (8 cases, and 2 with no value); Tauc gap 22% low and 29% (27 cases). Over amorphous materials of all sorts, they were 1% high and 2% for 50 bond lengths, and 1% high and 13% for 53 coordination numbers. Between like materials the Tauc gap did no better than predicting no change. There were too few cases to judge dielectric constant κ. No formation energy or thermal conductivity was compared.", "properties": {"density": {"bar": "met", "least_change_taken_as_resolved": "10%"}, "Young's modulus": {"bar": "missed, with an error in a change of 20%, against a bar of 13% and 44% for predicting no change", "least_change_taken_as_resolved": "22%"}, "refractive index": {"bar": "missed, with an error in a change of 11%, against a bar of 3.5% and 22% for predicting no change", "least_change_taken_as_resolved": "13%"}, "mean bond length": {"bar": "missed, with an error in a change of 2.7% among films, against a bar of 2% and 22% for predicting no change", "least_change_taken_as_resolved": "4%"}, "mean coordination number": {"bar": "missed, with an error in a change of 13% (15% among films), against a bar of 10% and 69% for predicting no change", "least_change_taken_as_resolved": "17%"}}, "failed": {"Tauc gap, between like materials": "an error in a change of 29%, against a bar of 9% and 24% for predicting no change"}}, "atoms_in_the_cell": {"As": 30, "Ge": 30, "Se": 12, "Te": 28}, "density_g_per_cm3": 5.116, "youngs_modulus_gpa": 27.925, "mean_coordination": 2.88, "mean_bond_length_angstrom": 2.537, "formation_energy_ev_per_atom": 0.023, "static_dielectric_constant": 17.541, "refractive_index": 3.927, "tauc_gap_ev": 0.704, "bulk_modulus_gpa": 19.948, "shear_modulus_gpa": 11.023, "electronic_dielectric_constant": 12.643, "hse06_gap_between_levels_at_gamma_ev": 0.807, "failures": [], "structure_from_the_learned_potential": {"cubic_cell_side_angstrom": 14.264, "positions_angstrom": {"As": [[2.913, 3.153, 7.962], [13.457, 2.45, 1.41], [0.282, 9.167, 1.628], [6.499, 7.038, 12.421], [7.742, 6.103, 9.29], [3.878, 8.496, 3.049], [9.756, 1.66, 11.203], [4.798, 7.737, 10.778], [9.942, 9.765, 5.657], [8.129, 8.612, 11.378], [4.062, 4.524, 4.079], [0.968, 5.855, 3.44], [0.323, 7.645, 5.052], [12.092, 3.664, 3.103], [11.097, 3.217, 12.625], [7.3, 1.954, 11.82], [6.223, 12.042, 1.729], [13.963, 8.141, 13.707], [6.569, 7.69, 5.801], [0.897, 4.902, 13.591], [5.401, 7.995, 0.169], [13.176, 9.177, 3.676], [2.007, 7.138, 13.755], [8.882, 7.653, 4.839], [7.345, 3.882, 13.394], [12.92, 5.883, 14.058], [6.386, 2.946, 9.714], [11.09, 10.346, 0.084], [6.693, 8.359, 9.3], [3.22, 0.306, 10.709]], "Ge": [[5.956, 2.995, 4.609], [5.337, 6.663, 3.873], [2.343, 9.094, 4.889], [1.464, 5.263, 11.205], [6.905, 10.462, 12.384], [0.714, 12.144, 6.441], [1.05, 10.597, 8.466], [9.408, 3.085, 0.156], [9.91, 7.115, 8.537], [11.839, 1.373, 14.105], [13.097, 5.726, 2.257], [6.868, 9.994, 0.519], [1.201, 0.226, 9.194], [13.968, 0.585, 3.031], [0.908, 11.423, 0.755], [12.036, 13.762, 7.715], [6.617, 0.967, 8.228], [9.042, 1.023, 7.378], [5.843, 2.825, 0.805], [8.139, 11.481, 5.481], [8.62, 8.99, 1.969], [4.691, 11.924, 6.318], [13.432, 13.758, 13.536], [3.997, 2.627, 10.106], [11.742, 0.003, 4.392], [13.538, 7.358, 8.925], [0.934, 4.02, 9.159], [3.063, 0.007, 0.912], [6.686, 5.605, 7.102], [2.007, 7.416, 1.914]], "Se": [[12.519, 12.28, 5.82], [6.85, 1.851, 2.727], [3.68, 4.438, 11.679], [11.592, 6.858, 10.238], [7.81, 3.96, 5.765], [9.907, 13.321, 8.573], [6.854, 11.489, 7.474], [11.645, 7.507, 2.975], [13.322, 12.888, 1.566], [9.716, 0.782, 0.79], [13.397, 9.311, 7.593], [1.538, 0.095, 6.815]], "Te": [[2.389, 0.8, 3.268], [1.347, 0.926, 13.425], [9.895, 3.11, 9.104], [13.811, 2.045, 10.021], [6.89, 6.47, 1.747], [12.076, 1.746, 6.394], [5.046, 1.088, 6.119], [10.648, 6.178, 6.249], [1.814, 11.552, 4.137], [8.865, 13.831, 4.748], [14.066, 11.351, 12.556], [4.047, 5.503, 7.518], [5.159, 0.686, 13.781], [1.351, 7.776, 10.434], [8.026, 12.712, 11.898], [9.826, 8.051, 14.019], [10.61, 11.764, 12.115], [3.732, 4.185, 1.484], [4.414, 10.204, 11.562], [3.693, 11.707, 0.913], [9.776, 4.553, 2.253], [13.888, 5.296, 7.364], [6.099, 10.673, 4.0], [5.078, 13.329, 9.311], [3.505, 9.44, 7.171], [9.755, 9.697, 8.262], [9.868, 11.51, 2.068], [13.537, 12.738, 9.639]]}}, "structure_relaxed_by_dft": {"cubic_cell_side_angstrom": 14.267, "positions_angstrom": {"As": [[2.91, 3.087, 7.988], [13.513, 2.508, 1.222], [0.264, 9.181, 1.677], [6.477, 7.073, 12.47], [7.658, 6.076, 9.292], [3.914, 8.524, 3.03], [9.712, 1.563, 11.067], [4.759, 7.768, 10.85], [9.949, 9.796, 5.701], [8.133, 8.621, 11.411], [4.04, 4.498, 4.04], [1.016, 5.852, 3.376], [0.351, 7.565, 5.037], [12.054, 3.569, 3.019], [11.121, 3.204, 12.346], [7.292, 1.903, 11.766], [6.299, 12.185, 1.649], [13.82, 8.167, 13.784], [6.53, 7.742, 5.749], [0.919, 4.956, 13.614], [5.378, 8.051, 0.188], [13.201, 9.143, 3.744], [1.923, 7.25, 13.71], [8.864, 7.698, 4.782], [7.356, 3.888, 13.267], [12.905, 5.855, 14.079], [6.358, 2.921, 9.692], [11.175, 10.36, 0.21], [6.645, 8.367, 9.356], [3.155, 0.26, 10.844]], "Ge": [[5.973, 3.015, 4.542], [5.324, 6.653, 3.84], [2.386, 9.04, 4.914], [1.446, 5.278, 11.205], [6.966, 10.504, 12.416], [0.693, 12.113, 6.441], [1.059, 10.522, 8.426], [9.469, 3.116, 14.223], [9.848, 7.022, 8.533], [11.921, 1.406, 13.887], [13.099, 5.681, 2.27], [6.912, 10.002, 0.566], [1.171, 0.169, 9.281], [13.98, 0.697, 2.911], [0.937, 11.506, 0.932], [12.07, 13.78, 7.652], [6.334, 0.895, 8.276], [8.724, 0.565, 7.663], [5.877, 2.827, 0.726], [8.138, 11.574, 5.566], [8.533, 9.051, 2.211], [4.66, 11.954, 6.397], [13.506, 13.727, 13.494], [3.959, 2.608, 10.172], [11.863, 0.167, 4.331], [13.465, 7.325, 8.885], [0.947, 4.019, 9.165], [3.114, 0.015, 0.921], [6.683, 5.645, 7.049], [2.033, 7.467, 1.884]], "Se": [[12.551, 12.332, 5.72], [6.877, 1.855, 2.666], [3.711, 4.517, 11.638], [11.555, 6.786, 10.234], [7.818, 4.005, 5.679], [9.991, 13.082, 8.655], [6.835, 11.462, 7.535], [11.671, 7.496, 2.976], [13.214, 12.965, 1.544], [9.811, 0.802, 0.575], [13.372, 9.27, 7.532], [1.587, 0.028, 6.911]], "Te": [[2.343, 0.763, 3.3], [1.358, 1.044, 13.509], [9.774, 2.793, 8.754], [13.821, 2.067, 10.095], [6.879, 6.455, 1.728], [12.321, 1.784, 6.392], [4.969, 1.12, 6.054], [10.607, 6.14, 6.247], [1.843, 11.507, 4.156], [8.832, 14.131, 5.11], [0.048, 11.393, 12.566], [4.019, 5.448, 7.396], [5.197, 0.676, 13.704], [1.197, 7.811, 10.452], [8.176, 12.754, 12.088], [9.774, 8.134, 14.22], [10.766, 11.74, 12.218], [3.75, 4.157, 1.421], [4.426, 10.259, 11.664], [3.822, 11.731, 0.896], [9.805, 4.533, 2.106], [13.891, 5.265, 7.343], [6.111, 10.922, 4.004], [4.998, 13.233, 9.449], [3.545, 9.414, 7.211], [9.744, 9.625, 8.315], [9.911, 11.48, 2.193], [13.471, 12.722, 9.644]]}}, "run_times": ["melt and quench on a learned NEP in LAMMPS, and an anneal on PET-MAD-S 1.6, 6 runs (100 atoms): 1,067 to 1,243 s each on 4 vCPUs (AMD EPYC).", "r²SCAN+rVV10 relaxation in VASP, 6 runs (100 atoms): 319 to 1,003 s each on 16 vCPUs (AMD EPYC, Intel Xeon).", "r²SCAN response to a field in VASP, 3 runs (100 atoms): 2,189 to 2,812 s each on 16 vCPUs (AMD EPYC, Intel Xeon).", "r²SCAN+rVV10 force constants in VASP, 3 runs (100 atoms): 358 to 694 s each on 16 vCPUs (AMD EPYC, Intel Xeon).", "r²SCAN+rVV10 elastic constants in VASP, 6 runs (100 atoms): 733 to 1,293 s each on 16 vCPUs (AMD EPYC, Intel Xeon).", "HSE06 levels in VASP, 4 runs (100 atoms): 156 to 393 s each on 16 vCPUs (AMD EPYC, Intel Xeon).", "r²SCAN optical spectrum in VASP, 4 runs (100 atoms): 437 to 631 s each on 16 vCPUs (AMD EPYC, Intel Xeon).", "r²SCAN response to a field in VASP, with no result: 73 s on 16 vCPUs (Intel Xeon)."]}